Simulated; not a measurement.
{"series": "Core levels after adsorption of the hydrogen halides on amorphous HfO₂ with 6.7 F per nm²", "what_changes": "the halogen", "about": "These values are gathered from the members' own records, and the series may have further members that aren't given here. A pair of members is compared in the methods that have both. The methods disagree on it if two put it in opposite orders, each by more than any stated margin, and it's otherwise too close to tell if one is within that margin. Signs are counted likewise. A percentage is null where the mean size is within the margin. Agreement between methods doesn't show that they're right.", "quantities": [{"quantity": "shift of the named atom's line from the free molecule's, in eV", "methods_and_checks": ["Plane-wave PAW DFT in VASP 6.6.1, as the difference of total energies with and without a core hole, corrected on a surface for the hole's periodic images. Each functional takes the same structure, which r²SCAN+rVV10 in our DFT code relaxed, mostly from a learned potential's proposal. Each element's binding energies are tied to one measured line, so the functionals' agreement on their size shows little, and it's their changes between members that test them. The runs have a frozen core, and on our test molecules r²SCAN's 2p shifts of Al, Si, P and S were on average 6 to 7% larger than all-electron PySCF's, by up to 0.6 eV, and some metals' were off by as large a share or more. A small shift whose initial- and final-state parts nearly cancel can be off by a larger one. A member with unlike atoms of an element gives the sort that its note names. Unless the quantity names an element, that atom can be of another element from one member to the next, as the one that binds comes first. Outside metals each face has its own zero, its vacuum level, so a change of binding energy between faces includes that of their potentials, and spectra wouldn't show it as it stands. Members can differ in their site and coverage, and their own records have the known errors."], "members": [{"member": "HF", "note": "1s of F in HF, bonded to H, and to Hf of the surface; counted from free HF's F bonded to H; its sort is unchecked against measurements", "r²SCAN": -1.4, "HSE06": -1.42, "PBEsol": -1.53}, {"member": "HCl", "note": "2p3/2 of Cl in HCl, bonded to H, and to Hf of the surface; counted from free HCl's Cl bonded to H; its own record has a doubt; its sort is unchecked against measurements", "r²SCAN": -0.43, "HSE06": -0.38, "PBEsol": -0.53}, {"member": "HBr", "note": "3d5/2 of Br in HBr, bonded to H, and to Hf of the surface; counted from free HBr's Br bonded to H; its sort is unchecked against measurements", "r²SCAN": -1.6, "HSE06": -1.54, "PBEsol": -1.62}], "agreement": {"margin": 0.1, "all methods": {"on_each_member's_sign": {"agree": 3, "disagree": 0}, "on_each_pair's_order": {"agree": 2, "disagree": 0, "too_close_to_tell": 1}}, "HSE06 against r²SCAN": {"on_each_member's_sign": {"agree": 3, "disagree": 0}, "on_each_pair's_order": {"agree": 3, "disagree": 0}, "mean_difference": 0.03, "mean_absolute_difference_as_percent_of_the_mean_size": 3.8, "mean_absolute_difference_in_changes_between_members_as_percent_of_their_mean_size": 6.8}, "PBEsol against r²SCAN": {"on_each_member's_sign": {"agree": 3, "disagree": 0}, "on_each_pair's_order": {"agree": 2, "disagree": 0, "too_close_to_tell": 1}, "mean_difference": -0.0833, "mean_absolute_difference_as_percent_of_the_mean_size": 7.3, "mean_absolute_difference_in_changes_between_members_as_percent_of_their_mean_size": 9.4}}}, {"quantity": "shift from the substrate's own line, of a surface atom that the species has changed, in eV", "methods_and_checks": ["Plane-wave PAW DFT in VASP 6.6.1, as the difference of total energies with and without a core hole, corrected on a surface for the hole's periodic images. Each functional takes the same structure, which r²SCAN+rVV10 in our DFT code relaxed, mostly from a learned potential's proposal. Each element's binding energies are tied to one measured line, so the functionals' agreement on their size shows little, and it's their changes between members that test them. The runs have a frozen core, and on our test molecules r²SCAN's 2p shifts of Al, Si, P and S were on average 6 to 7% larger than all-electron PySCF's, by up to 0.6 eV, and some metals' were off by as large a share or more. A small shift whose initial- and final-state parts nearly cancel can be off by a larger one. A member with unlike atoms of an element gives the sort that its note names. Unless the quantity names an element, that atom can be of another element from one member to the next, as the one that binds comes first. Outside metals each face has its own zero, its vacuum level, so a change of binding energy between faces includes that of their potentials, and spectra wouldn't show it as it stands. Members can differ in their site and coverage, and their own records have the known errors."], "members": [{"member": "HF", "note": "4f7/2 of surface Hf bonded to 3 O and 3 F, and to F of the species; its sort is unchecked against measurements", "r²SCAN": 0.82, "HSE06": 0.85, "PBEsol": 0.76}, {"member": "HCl", "note": "4f7/2 of surface Hf bonded to 3 O and 4 F, and to Cl of the species; its own record has a doubt; its sort is unchecked against measurements", "r²SCAN": 0.93, "HSE06": 0.97, "PBEsol": 0.87}, {"member": "HBr", "note": "4f7/2 of surface Hf bonded to 3 O and 3 F, and to Br of the species; its sort is unchecked against measurements", "r²SCAN": 0.69, "HSE06": 0.72, "PBEsol": 0.64}], "agreement": {"margin": 0.1, "all methods": {"on_each_member's_sign": {"agree": 3, "disagree": 0}, "on_each_pair's_order": {"agree": 3, "disagree": 0}}, "HSE06 against r²SCAN": {"on_each_member's_sign": {"agree": 3, "disagree": 0}, "on_each_pair's_order": {"agree": 3, "disagree": 0}, "mean_difference": 0.0333, "mean_absolute_difference_as_percent_of_the_mean_size": 4.1, "mean_absolute_difference_in_changes_between_members_as_percent_of_their_mean_size": 4.2}, "PBEsol against r²SCAN": {"on_each_member's_sign": {"agree": 3, "disagree": 0}, "on_each_pair's_order": {"agree": 3, "disagree": 0}, "mean_difference": -0.0567, "mean_absolute_difference_as_percent_of_the_mean_size": 7.0, "mean_absolute_difference_in_changes_between_members_as_percent_of_their_mean_size": 4.2}}}]}